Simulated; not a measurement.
{"formula": "NbV3Mo2", "space_group": "P4/mmm", "property": "orbital make-up of the electronic states", "method": {"name": "r²SCAN, with Löwdin's projections of the states", "program": "our DFT code", "known_error": "In our tests on 61 crystals, our DFT code and VASP agreed within 0.05 eV on a centre and 1 point on a share nine times in ten, but another choice of orbitals often changes a share by 10 to 60% of itself, and typically moves a centre by 0.1 eV, or by 0.3 for an early metal's d and 0.7 for a metal's p."}, "notes": ["Our DFT code projects the states on free atoms' orbitals, made orthogonal by Löwdin's method, and our own script averages over energy, so counts and shares are approximate.", "A shell's centre is the mean energy of the middle 80% of its filled states, over all its element's atoms, and its marks are the means around their 10% and 90% points. Its count includes its share of the bonds, so a formally empty shell has one too.", "Energies are from the Fermi level, and states are counted down to −17 eV. A shell may have gaps between its marks, so its centre is a mean and needn't be a level. Weight in a distant band can pull a mark far out, and the centre too.", "Densities of states are of both spins, and are converged to about 5%, except beside narrow peaks and in dips. Those at the Fermi level are averaged over about 0.1 eV, so beside a steep edge they take in its tail.", "The rest of the states lies in shells that aren't named, such as most elements' outer s, or in no orbital, as between the atoms. Most metals' empty p shells aren't projected on, so their neighbours' counts and shares take in part of that weight."], "values": {"filled_shells": {"Nb 4d": {"electrons_per_atom": 4.4, "centre_eV": -1.85, "lower_mark_eV": -3.5, "upper_mark_eV": -0.4}, "V 3d": {"electrons_per_atom": 3.9, "centre_eV": -1.49, "lower_mark_eV": -3.3, "upper_mark_eV": -0.3}, "Mo 4d": {"electrons_per_atom": 5.4, "centre_eV": -2.11, "lower_mark_eV": -3.7, "upper_mark_eV": -0.5}}, "states_at_the_fermi_level_per_eV_per_atom": 1.1, "mean_states_per_eV_per_atom_in_ranges_from_the_fermi_level": {"−1.5 to 0 eV": 1.42, "−0.3 to 0 eV": 1.38, "0 to 0.3 eV": 0.83, "0 to 1.5 eV": 0.63}, "shares_at_the_fermi_level_percent": {"V 3d": 52, "Mo 4d": 19, "Nb 4d": 15, "the rest": 14}, "states_at_the_fermi_level_per_eV_per_atom_of_its_element": {"Nb 4d": 0.97, "V 3d": 1.15, "Mo 4d": 0.62}}, "structure": {"cell": {"a": 3.077, "c": 9.343}, "sites": [["Nb", "1a", 0, 0, 0], ["V", "1d", 0.5, 0.5, 0.5], ["V", "2h", 0.5, 0.5, 0.1785], ["Mo", "2g", 0, 0, 0.3351]], "relaxed_in": "r²SCAN", "starting_structure": "a calculated one from the Alexandria database"}, "ground_state": {"method": "r²SCAN", "program": "our DFT code", "energy_above_hull_meV_per_atom": 46, "magnetic_order": "none"}, "notes_on_the_results": {"notes": ["Within 1.5 eV of the Fermi level the density of states, per eV and atom and averaged over about 0.1 eV, is highest (1.75) at −0.45 eV. It stays above half of that from −2.48 to +0.13 eV, which reaches beyond those 1.5 eV. Within 1.5 eV of the Fermi level it is lowest (0.43) at +0.55 eV."]}, "run_times": {"this_property": ["Our DFT code, r²SCAN single point with density of states (6 atoms, 576 k-points, 3,087-point k-mesh for the density of states): 28 s on 4 vCPUs (AMD EPYC)."]}}